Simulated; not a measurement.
{"formula": "Ba3V2O8", "space_group": "R-3m", "property": "the electronic and static permittivities, Born charges and optical vibrations at Γ", "method": {"name": "the dielectric response, starting from the crystal as relaxed in revPBE+D3", "program": "our DFT code", "run_in": "revPBE+D3", "as_run": ["Our DFT code calculated the response to a field and the vibrations at Γ by perturbation theory in revPBE+D3, for the relaxed crystal."], "by_quantity": ["birefringence: revPBE+D3, of the electrons alone, at long wavelengths; in size", "refractive index: revPBE+D3, of the electrons alone, at long wavelengths"], "in_general": "Perturbation theory gives the electronic permittivity and, except in most magnets, the Born charges. Where it can't take the ground state's functional, another stands in. Harmonic vibrations give the ions' part. Against measurements, r²SCAN's electronic permittivity was typically 5% off (HSE06's 2%), at worst 31% high or 66% low, and the top frequency 3%. Across 120 crystals, r²SCAN's static permittivity was typically 4% off below 20, and 21% above. Our DFT code gives the electrons' response and force constants. A repeat uses VASP. Our own scripts take slopes where runs give only forces or Berry phases, impose symmetry and sum rules, find the modes, and apply Gonze and Lee's formulas."}, "notes": ["Our DFT code calculated the response to a field and the vibrations at Γ by perturbation theory in revPBE+D3, for the relaxed crystal."], "structure": {"cell": {"a": 5.808, "c": 21.334}, "sites": [["Ba", "3a", 0, 0, 0], ["Ba", "6c", 0, 0, 0.2053], ["V", "6c", 0, 0, 0.407], ["O", "6c", 0, 0, 0.3269], ["O", "18h", 0.1616, 0.8384, 0.5657]], "relaxed_in": "revPBE+D3", "starting_structure": "a measured one from the Crystallography Open Database"}, "values": {"electronic_permittivity": 3.89, "static_permittivity": 21.6, "refractive_index": 1.972, "birefringence": 0.012, "lowest_optical_vibration_at_Γ_in_cm⁻¹": 40, "highest_vibration_at_Γ_without_the_longitudinal_shift_in_cm⁻¹": 847, "highest_vibration_at_Γ_with_the_longitudinal_shift_in_cm⁻¹": 908}, "notes_on_the_results": {"notes": ["Electronic permittivity ε∞, with the ions held: 3.87 in the plane of a and b and 3.92 along c, with a mean of 3.89. Well below the gap and above the vibrations, the mean gives a refractive index of 1.972, and the birefringence is 0.012, with the higher index for a field along c.", "Born charges in e, as means over directions: Ba1 +2.79 (principal values +2.48, +2.95 and +2.95), Ba2 +3.10 (principal values +2.86, +2.86 and +3.58), V +3.28, O1 −1.81 (principal values −3.52, −0.96 and −0.96), O2 −1.99 (principal values −3.33, −1.33 and −1.31).", "Static permittivity, with the ions free and the cell held: 26.7 in the plane of a and b and 11.2 along c, with a mean of 21.6. Of the 17.7 that the ions add to the mean, 6.85 comes from the vibration at 40 cm⁻¹ (kinetic energy 67% Ba and 31% O), 6.59 from that at 95 cm⁻¹ (51% Ba, 36% O and 13% V) and 2.02 from that at 157 cm⁻¹ (37% Ba, 34% O and 30% V). The polar vibrations' mean frequency, weighted by what each adds and taken over inverse squares, is 58 cm⁻¹.", "Optical vibrations at Γ, without the longitudinal shift, run from 40 to 847 cm⁻¹, and number 36. The lowest one's kinetic energy is 67% Ba and 31% O, and the highest one's 93% O. With the field that a long polar wave brings, the highest frequency in any direction is 908 cm⁻¹, and that vibration's kinetic energy is 73% O and 27% V."]}, "run_times": {"this_calculation": ["Our DFT code, revPBE+D3 DFPT Γ-point phonons, permittivity and Born charges with their ground state (13 atoms, 4×4×4 k-mesh, further k-points of its own for the field's response): 9 s on 16 vCPUs (AMD EPYC)."]}}